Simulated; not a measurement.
{"formula": "Ca4BiPO", "space_group": "I4mm", "property": "surface energy and band edges", "of": {"face": "(1 1 2)", "terminations": ["Bi, with Ca at 0.30 Å beneath it as cut", "O, with P at 0.66 Å beneath it as cut"]}, "method": {"name": "r²SCAN on a slab", "program": "dft"}, "notes": ["The cut breaks 7.1 Ca–Bi (3.32 to 3.34 Å), 7.1 Ca–P (3.05 to 3.28 Å) and 3.5 Ca–O (2.30 Å) bonds per nm², for the two new faces together.", "The slab's two sides differ, so its energy and stress are their means, and any pair of numbers is in the order of the terminations.", "The slab is bare and stoichiometric. A learned potential (PET-OMat) chose its cut.", "The values leave out spin–orbit coupling.", "The remaining notes are on the crystal's structure and ground state.", "Without spin–orbit coupling, the gap in r²SCAN of a compound of Pb, Bi or Po can be far wider than the real one, as it is in PbTe and Bi₂Te₃.", "With spin–orbit coupling a gap in r²SCAN is usually too narrow, so it needn't be nearer the real one than the gap without."], "caution": "Some of these results are doubtful; see the notes after them.", "values": {"mean_surface_energy_J_per_m2": null, "ionisation_energy_eV": null, "electron_affinity_eV": null}, "structure": {"cell": {"a": 4.585, "c": 16.238}, "sites": [["Ca", "2a", 0, 0, 0], ["Ca", "2a", 0, 0, 0.3528], ["Ca", "4b", 0, 0.5, 0.1549], ["Bi", "2a", 0, 0, 0.8031], ["P", "2a", 0, 0, 0.5308], ["O", "2a", 0, 0, 0.1409]], "relaxed_in": "r²SCAN", "starting_structure": "a calculated one from the Open Quantum Materials Database", "slab": {"atoms": 42, "thickness_A": 18.1, "surface_cell": {"a": 6.48, "b": 8.74, "gamma": 90.0}}}, "ground_state": {"method": "r²SCAN", "program": "dft", "energy_above_hull_meV_per_atom": 7, "magnetic_order": "none"}, "notes_on_the_results": {"notes": ["As cut, the slab has an electric field inside, from a polar cut or from charge that passes between its sides, and it wasn't relaxed. Another termination of this face needn't have one. Such a field tilts a slab's levels, and makes its energy depend on its thickness. So its figures are unreliable, and none is given as a value."], "on_the_method": {"known_error": "None applies, since it gives no value."}}, "run_times": {"this_property": ["The learned potential PET-OMat, first guess at the structure, which DFT may not use (7 atoms): 7 s on 4 vCPUs (AMD EPYC).", "The learned potential PET-OMat, screening and relaxations of candidate slabs, 6 runs (at most 128 atoms): from 41 s (1 face) to 3.0 min (13 faces) on 16 vCPUs, summing to 7.0 min.", "r²SCAN single point, 15 runs: from 11 s (7 atoms, 75 k-points) to 4.2 min (7 atoms, 1,386 k-points) on 4 vCPUs (Intel Xeon), summing to 19 min.", "r²SCAN single point, 26 runs: from 17 s (42 atoms, 12 k-points, cell with vacuum) to 8.9 min (84 atoms, 30 k-points, cell with vacuum) on 16 vCPUs, summing to 56 min.", "r²SCAN relaxation in a fixed cell, 7 runs (cell with vacuum): from 27 s (28 atoms, 6 k-points, 5 steps) to 3.3 min (56 atoms, 24 k-points, 6 steps) on 16 vCPUs, summing to 8.1 min.", "r²SCAN single point with band energies, 2 runs (12 k-points, cell with vacuum): 39 s (42 atoms, bands at 20 k-points) and 6.7 min (84 atoms, bands at 14 k-points) on 16 vCPUs.", "r²SCAN single point with band energies, 2 runs (7 atoms, bands at 1 k-point): 8 s (75 k-points) and 18 s (147 k-points) on 4 vCPUs (Intel Xeon).", "HSE06 single point with band energies (7 atoms, 147 k-points, bands at 2 k-points): 16 s on 16 vCPUs (Intel Xeon).", "HSE06 single point, 3 runs (cell with vacuum): from 18 s (28 atoms, 4 k-points) to 3.8 min (56 atoms, 4 k-points) on 16 vCPUs, summing to 7.5 min.", "Together these used 24 vCPU-hours.", "These runs were for 10 cuts of its faces together."]}}